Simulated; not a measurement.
{"what": "the N 1s XPS line, atom by atom", "series": ["the N 1s line in this stack, by the atom's bonds and depth, with typical atoms of the commonest and the most unlike bondings", "the core lines of Si₃N₄ on the polar faces of Al₀.₂₅Ga₀.₇₅N and of stacks of the same bonding, by the channel's share of Al", "the N 1s line of a film, from that of the Al₀.₂₅Ga₀.₇₅N beside it, by the film", "the N 1s line of N in each bonding at an interface, from that of the Al₀.₂₅Ga₀.₇₅N there, by the stack"], "stack": "Si₃N₄ on the polar faces of Al₀.₂₅Ga₀.₇₅N", "model": "The clean cell has 292 atoms and is 11.5 × 11.5 Å in the plane. It repeats 12 Å of Al₀.₂₅Ga₀.₇₅N and 11 Å of amorphous Si₃N₄, with no vacuum. In the plane the Al₀.₂₅Ga₀.₇₅N has r²SCAN's lattice constant of GaN (a = 3.184 Å). About a quarter of each plane's cations are Al, at random, but its band edges are an ordered alloy's. The film is one small network of about 3.0 g/cm³, which stands in for the glass. 10% of its atoms are H, which its band edges and permittivity leave out. Interface 1 has ten Ga–N and three Al–N bonds to the film. Interface 2 has seven N–Si bonds to the film, with three threefold N atoms left unbonded to it. Both faces' bonding was chosen by counting electrons, to fill every bond and to offset the crystal's polarisation. In r²SCAN the highest filled level, which lies mostly on N in the film, is 0.5 eV over the channel's valence edge. The cell has one twofold N atom, five fourfold N atoms and one fivefold Si atom. The cell has the bonds of a model of Si₃N₄ on the polar faces of GaN. That is one of 48 networks that were annealed by switching bonds under a model of springs, with 21 H atoms on chosen sorts of site. The learned potential PET-MAD relaxed the lowest, and r²SCAN chose among eight for a low energy, a clean gap, a small field in the channel and a usual density. The cell was aged until 47 anneals and pushes with PET-MAD proposed nothing that r²SCAN put 0.01 eV lower. r²SCAN then relaxed its atoms and its period. A real interface has many local structures, and this is only one.", "method": "XPS binding energies by ΔSCF in VASP 6.6.1, with plane waves to 420 eV and PAW potentials, in the screened hybrid HSE06, the meta-GGA r²SCAN and the GGA PBEsol, each self-consistent. A binding energy is the total energy with one core electron taken from one atom, less the ground state's, with the atoms held. The valence electrons relax about the hole. The hole is spherical and has no spin, and the other core electrons are frozen, so there are no multiplets, spin–orbit splittings, satellites or widths. The structures were relaxed beforehand in our DFT code's HSE06. The runs have the one k-point (¼, ¼, ¼). The electron leaves the cell, and the hole's periodic images are removed by this study's own solution of Komsa and Pasquarello's model, with the layers' calculated optical permittivities. That leaves a lone hole at its nearest interface, with the thick layer on each side going on for ever, and with any layer of under 8.5 Å between them as it is. No layer has free carriers. The PAW files are Al_GW, Ga_d, H, N and Si_GW. VASP's warning from BRMIX comes once, as a charged cell's run starts from neutral atoms' densities, and is harmless there. Where mixing didn't settle, a run went on by direct minimisation, and any error from FEXCP is that first try's.", "known_errors": "Against measurements, this study's HSE06 values (r²SCAN's at metals) were off on average by 0.32 eV (28.4%) in 55 shifts of atoms at interfaces or defects (with the right sign in 50 of the 51 of 0.3 eV or more), 0.33 eV (12.1%) in 16 shifts between layers (with the right sign in 16 of the 16 of 0.3 eV or more) and 0.42 eV (42% of a typical shift of 1 eV) in 38 lines counted from another element's or from a metal's Fermi level. Our marks are 25% with nine right signs in ten for each of the first two groups, and 0.5 eV for the third. By those, the first misses. Without GeO₂'s values, whose miss led us to change Ge's PAW file, the first group was 0.29 eV (26.6%) off, and the first misses. 49 more measured values have no calculated one. A measured peak's assignment to a bonding is itself often inferred, and some were measured on another shell, as Ga's and Ge's 3d. As a test of the frozen core, HSE06's shifts between gas molecules were set against all-electron ΔSCF in PySCF: N 1s was, on average over 5 shifts, 0.07 eV (2%) off. In r²SCAN, a cell of twice the area moved six shifts in three clean stacks by up to 0.04 eV (4% of a shift of 1 eV), and a 4 × 4 mesh of k-points by up to 0.01. A shift between two layers includes this model's interface dipole. Its error can only be judged from the band offsets, which have the functional's own error too. In our DFT code's HSE06 its barrier for holes from Al₀.₂₅Ga₀.₇₅N into amorphous Si₃N₄, at its (0001) face, is 0.83 eV (19% of the latter layer's calculated gap) under one laboratory's measurement.", "conventions": "A shift is positive where the binding energy is higher, and counts from a layer's mean line in the clean stack: N 1s from that of the Al₀.₂₅Ga₀.₇₅N. A mean line is that of the layer's regular inner atoms, with their mean initial state and the mean screening of up to three of them. A shift's initial-state part is that of the core's Kohn–Sham level in the ground state, and its final-state part is the rest, which comes from how the hole is screened. Each binding energy is calculated as a difference from the same line in a gas, and put on an absolute scale by the measured N 1s at 405.56 eV in NH₃ (as given in Huang, J. Chem. Theory Comput., 20, 7990, 2024). A shift uses no measured value. The valence edge of Al₀.₂₅Ga₀.₇₅N is its bulk's, at the layer's middle in the clean stack, in each functional's own bands, and a crystal's includes spin–orbit coupling. Its distance from this cell's last filled level is our DFT code's, with r²SCAN's for PBEsol. A measurement from the Fermi level is higher by that level's height over the edge. An IAO charge is an atom's charge in our DFT code's intrinsic atomic orbitals, in HSE06, without the hole. Atoms keep their numbers in the clean stack. A depth counts from the plane that divides two layers, which an interface's own atoms can lie on either side of. Interface 1 is the metal face, (0001), of Al₀.₂₅Ga₀.₇₅N under Si₃N₄. Interface 2 is the N face, (000-1), of Al₀.₂₅Ga₀.₇₅N under Si₃N₄.", "mean_lines": [{"line": "N 1s", "layer": "Al₀.₂₅Ga₀.₇₅N", "inner_atoms": 45, "of_which_a_hole_counts_in_the_mean": 1, "shift_eV": "the zero", "N 1s binding energy from the valence edge of Al₀.₂₅Ga₀.₇₅N, eV": {"HSE06": 395.01, "r²SCAN": 395.48, "PBEsol": 395.91}, "standard_deviation_of_their_initial_state_shifts_in_PBEsol_eV": 0.23, "slope_of_the_layer's_initial_state_shifts_along_z_in_PBEsol_eV_per_nm": -0.14, "part of the line that is screening by the other layers, in the continuum model, eV": 0.01}, {"line": "N 1s", "layer": "amorphous Si₃N₄", "inner_atoms": 38, "of_which_a_hole_counts_in_the_mean": 3, "shift_eV": {"HSE06": 0.16, "r²SCAN": 0.19, "PBEsol": 0.14}, "N 1s binding energy from the valence edge of Al₀.₂₅Ga₀.₇₅N, eV": {"HSE06": 395.16, "r²SCAN": 395.67, "PBEsol": 396.05}, "standard_deviation_of_their_initial_state_shifts_in_PBEsol_eV": 0.32, "slope_of_the_layer's_initial_state_shifts_along_z_in_PBEsol_eV_per_nm": 0.28, "part of the line that is screening by the other layers, in the continuum model, eV": -0.02}], "atoms_with_a_hole": [{"atom": "N128", "place": "1.4 Å into the Al₀.₂₅Ga₀.₇₅N from interface 1", "bonds_angstrom": {"Al113": 1.894, "Ga146": 1.947, "Ga143": 1.95, "Ga140": 1.953}, "iao_charge": -0.91, "N 1s shift, eV": {"HSE06": -0.07, "r²SCAN": -0.06, "PBEsol": -0.05}, "parts_of_PBEsol's_shift_eV": {"initial_state": -0.05, "final_state": 0.0}}, {"atom": "N134", "place": "1.3 Å into the Al₀.₂₅Ga₀.₇₅N from interface 1", "bonds_angstrom": {"Ga147": 1.94, "Ga150": 1.942, "Ga139": 1.944, "Ga119": 1.964}, "iao_charge": -0.86, "N 1s shift, eV": {"HSE06": 0.14, "r²SCAN": 0.13, "PBEsol": 0.16}, "parts_of_PBEsol's_shift_eV": {"initial_state": 0.26, "final_state": -0.1}}, {"atom": "N126", "place": "1.3 Å into the Al₀.₂₅Ga₀.₇₅N from interface 1", "bonds_angstrom": {"Al144": 1.882, "Al141": 1.904, "Ga142": 1.966, "Ga111": 1.969}, "iao_charge": -0.97, "N 1s shift, eV": {"HSE06": -0.18, "r²SCAN": -0.17, "PBEsol": -0.17}, "parts_of_PBEsol's_shift_eV": {"initial_state": -0.3, "final_state": 0.13}}, {"atom": "N266", "place": "1.0 Å into the amorphous Si₃N₄ from interface 1", "bonds_angstrom": {"Si231": 1.702, "Si208": 1.722, "Al145": 1.85}, "bond_angles_degrees": [117, 120, 122], "iao_charge": -1.13, "N 1s shift, eV": {"HSE06": -0.14, "r²SCAN": -0.1, "PBEsol": -0.15}, "parts_of_PBEsol's_shift_eV": {"initial_state": -0.78, "final_state": 0.63}}, {"atom": "N290", "place": "1.1 Å into the amorphous Si₃N₄ from interface 1", "bonds_angstrom": {"Si200": 1.689, "Si214": 1.701, "Ga143": 1.918}, "bond_angles_degrees": [107, 119, 133], "iao_charge": -1.06, "N 1s shift, eV": {"HSE06": -0.42, "r²SCAN": -0.36, "PBEsol": -0.38}, "parts_of_PBEsol's_shift_eV": {"initial_state": -0.87, "final_state": 0.49}}, {"atom": "N155", "place": "1.5 Å into the amorphous Si₃N₄ from interface 1", "bonds_angstrom": {"H156": 1.045, "Si215": 1.782, "Si231": 1.89, "Ga150": 2.174}, "iao_charge": -0.91, "N 1s shift, eV": {"HSE06": 1.37, "r²SCAN": 1.38, "PBEsol": 1.25}, "parts_of_PBEsol's_shift_eV": {"initial_state": 0.75, "final_state": 0.5}}, {"atom": "N177", "place": "5.2 Å into the amorphous Si₃N₄ from interface 1", "bonds_angstrom": {"H178": 1.023, "Si191": 1.687, "Si223": 1.804}, "bond_angles_degrees": [104, 112, 141], "iao_charge": -1.01, "N 1s shift, eV": {"HSE06": 0.25, "r²SCAN": 0.31, "PBEsol": 0.19}, "parts_of_PBEsol's_shift_eV": {"initial_state": -0.6, "final_state": 0.79}}, {"atom": "N247", "place": "5.7 Å into the amorphous Si₃N₄ from interface 1", "bonds_angstrom": {"Si202": 1.726, "Si228": 1.773, "Si212": 1.786}, "bond_angles_degrees": [91, 120, 145], "iao_charge": -1.11, "N 1s shift, eV": {"HSE06": 0.37, "r²SCAN": 0.39, "PBEsol": 0.35}, "parts_of_PBEsol's_shift_eV": {"initial_state": -0.2, "final_state": 0.55}}, {"atom": "N270", "place": "5.7 Å into the amorphous Si₃N₄ from interface 1", "bonds_angstrom": {"Si228": 1.713, "Si223": 1.784, "Si217": 1.839}, "bond_angles_degrees": [108, 110, 123], "iao_charge": -1.08, "N 1s shift, eV": {"HSE06": 0.22, "r²SCAN": 0.24, "PBEsol": 0.19}, "parts_of_PBEsol's_shift_eV": {"initial_state": -0.35, "final_state": 0.54}}, {"atom": "N260", "place": "3.6 Å into the amorphous Si₃N₄ from interface 2", "bonds_angstrom": {"Si207": 1.682, "Si233": 1.712, "Si230": 1.713}, "bond_angles_degrees": [113, 118, 125], "iao_charge": -1.14, "N 1s shift, eV": {"HSE06": -0.17, "r²SCAN": -0.13, "PBEsol": -0.15}, "parts_of_PBEsol's_shift_eV": {"initial_state": -0.96, "final_state": 0.81}}, {"atom": "N183", "place": "1.8 Å into the amorphous Si₃N₄ from interface 2", "bonds_angstrom": {"H184": 1.025, "Si221": 1.775, "Si204": 1.803}, "bond_angles_degrees": [104, 106, 147], "iao_charge": -1.0, "N 1s shift, eV": {"HSE06": 0.84, "r²SCAN": 0.88, "PBEsol": 0.74}, "parts_of_PBEsol's_shift_eV": {"initial_state": 0.01, "final_state": 0.73}}, {"atom": "N254", "place": "1.6 Å into the amorphous Si₃N₄ from interface 2", "bonds_angstrom": {"Si192": 1.692, "Si209": 1.723, "Si190": 1.758}, "bond_angles_degrees": [111, 112, 121], "iao_charge": -1.09, "N 1s shift, eV": {"HSE06": 0.22, "r²SCAN": 0.25, "PBEsol": 0.19}, "parts_of_PBEsol's_shift_eV": {"initial_state": -0.49, "final_state": 0.68}}, {"atom": "N12", "place": "0.8 Å into the Al₀.₂₅Ga₀.₇₅N from interface 2", "bonds_angstrom": {"Si196": 1.751, "Ga24": 1.934, "Ga17": 2.004, "Ga19": 2.02}, "iao_charge": -0.9, "N 1s shift, eV": {"HSE06": 0.62, "r²SCAN": 0.6, "PBEsol": 0.59}, "parts_of_PBEsol's_shift_eV": {"initial_state": 0.52, "final_state": 0.07}}, {"atom": "N14", "place": "1.0 Å into the Al₀.₂₅Ga₀.₇₅N from interface 2", "bonds_angstrom": {"H161": 1.008, "Al30": 1.889, "Ga27": 1.93, "Ga19": 1.953}, "iao_charge": -0.86, "N 1s shift, eV": {"HSE06": 0.84, "r²SCAN": 0.86, "PBEsol": 0.75}, "parts_of_PBEsol's_shift_eV": {"initial_state": 0.28, "final_state": 0.47}}, {"atom": "N68", "place": "5.9 Å into the Al₀.₂₅Ga₀.₇₅N from interface 2", "bonds_angstrom": {"Al53": 1.885, "Ga86": 1.947, "Ga80": 1.957, "Ga83": 1.959}, "iao_charge": -0.91, "N 1s shift, eV": {"HSE06": -0.01, "r²SCAN": -0.02, "PBEsol": -0.01}, "parts_of_PBEsol's_shift_eV": {"initial_state": -0.01, "final_state": 0.0}}, {"atom": "N69", "place": "5.9 Å into the Al₀.₂₅Ga₀.₇₅N from interface 2", "bonds_angstrom": {"Ga85": 1.944, "Ga90": 1.947, "Ga54": 1.953, "Ga76": 1.955}, "iao_charge": -0.85, "N 1s shift, eV": {"HSE06": 0.1, "r²SCAN": 0.09, "PBEsol": 0.11}, "parts_of_PBEsol's_shift_eV": {"initial_state": 0.25, "final_state": -0.14}}, {"atom": "N72", "place": "6.0 Å into the Al₀.₂₅Ga₀.₇₅N from interface 2", "bonds_angstrom": {"Al79": 1.904, "Al84": 1.905, "Ga57": 1.951, "Ga77": 1.969}, "iao_charge": -0.96, "N 1s shift, eV": {"HSE06": -0.09, "r²SCAN": -0.08, "PBEsol": -0.09}, "parts_of_PBEsol's_shift_eV": {"initial_state": -0.2, "final_state": 0.11}}], "agreement_of_the_functionals_on_those_shifts": {"margin": 0.1, "all methods": {"on_each_atom's_sign": {"agree": 12, "disagree": 0, "too_close_to_tell": 5}, "on_each_pair's_order": {"agree": 112, "disagree": 0, "too_close_to_tell": 24}}, "r²SCAN against HSE06": {"on_each_atom's_sign": {"agree": 12, "disagree": 0, "too_close_to_tell": 5}, "on_each_pair's_order": {"agree": 116, "disagree": 0, "too_close_to_tell": 20}, "mean_difference": 0.0188, "mean_absolute_difference_as_percent_of_the_mean_size": 6.9, "mean_absolute_difference_in_changes_between_atoms_as_percent_of_their_mean_size": 5.4}, "PBEsol against HSE06": {"on_each_atom's_sign": {"agree": 13, "disagree": 0, "too_close_to_tell": 4}, "on_each_pair's_order": {"agree": 114, "disagree": 0, "too_close_to_tell": 22}, "mean_difference": -0.0218, "mean_absolute_difference_as_percent_of_the_mean_size": 10.1, "mean_absolute_difference_in_changes_between_atoms_as_percent_of_their_mean_size": 10.2}}, "PBEsol's initial-state shifts of all the N atoms, with no hole": [{"layer": "Al₀.₂₅Ga₀.₇₅N", "bonded_to": "four Al", "atoms": 1, "mean_eV": -0.62}, {"layer": "Al₀.₂₅Ga₀.₇₅N", "bonded_to": "three Al and one Ga", "atoms": 1, "mean_eV": -0.42}, {"layer": "Al₀.₂₅Ga₀.₇₅N", "bonded_to": "two Al and one Ga", "atoms": 1, "mean_eV": -1.54}, {"layer": "Al₀.₂₅Ga₀.₇₅N", "bonded_to": "two Al and two Ga", "atoms": 15, "mean_eV": -0.25, "range_eV": [-0.35, -0.07]}, {"layer": "Al₀.₂₅Ga₀.₇₅N", "bonded_to": "two Al, one Ga and one H", "atoms": 1, "mean_eV": 0.21}, {"layer": "Al₀.₂₅Ga₀.₇₅N", "bonded_to": "two Al, one Ga and one Si", "atoms": 1, "mean_eV": 0.45}, {"layer": "Al₀.₂₅Ga₀.₇₅N", "bonded_to": "two Ga and one Al", "atoms": 1, "mean_eV": -1.18}, {"layer": "Al₀.₂₅Ga₀.₇₅N", "bonded_to": "three Ga and one Al", "atoms": 27, "mean_eV": -0.01, "range_eV": [-0.23, 0.2]}, {"layer": "Al₀.₂₅Ga₀.₇₅N", "bonded_to": "two Ga, one Al and one H", "atoms": 3, "mean_eV": 0.35, "range_eV": [0.28, 0.46]}, {"layer": "Al₀.₂₅Ga₀.₇₅N", "bonded_to": "two Ga, one Al and one Si", "atoms": 2, "mean_eV": 0.3, "range_eV": [0.29, 0.32]}, {"layer": "Al₀.₂₅Ga₀.₇₅N", "bonded_to": "three Ga", "atoms": 1, "mean_eV": -0.53}, {"layer": "Al₀.₂₅Ga₀.₇₅N", "bonded_to": "four Ga", "atoms": 16, "mean_eV": 0.25, "range_eV": [-0.1, 0.5]}, {"layer": "Al₀.₂₅Ga₀.₇₅N", "bonded_to": "three Ga and one H", "atoms": 1, "mean_eV": 0.51}, {"layer": "Al₀.₂₅Ga₀.₇₅N", "bonded_to": "three Ga and one Si", "atoms": 4, "mean_eV": 0.6, "range_eV": [0.36, 0.86]}, {"layer": "amorphous Si₃N₄", "bonded_to": "two Si, one Al and one H", "atoms": 1, "mean_eV": 0.67}, {"layer": "amorphous Si₃N₄", "bonded_to": "two Si and one Al", "atoms": 2, "mean_eV": -0.82, "range_eV": [-0.86, -0.78]}, {"layer": "amorphous Si₃N₄", "bonded_to": "two Si, one Ga and one H", "atoms": 3, "mean_eV": 0.63, "range_eV": [0.03, 1.11]}, {"layer": "amorphous Si₃N₄", "bonded_to": "two Si and one Ga", "atoms": 7, "mean_eV": -0.82, "range_eV": [-1.02, -0.4]}, {"layer": "amorphous Si₃N₄", "bonded_to": "two Si and one H", "atoms": 8, "mean_eV": -0.43, "range_eV": [-0.94, 0.01]}, {"layer": "amorphous Si₃N₄", "bonded_to": "two Si", "atoms": 1, "mean_eV": -1.31}, {"layer": "amorphous Si₃N₄", "bonded_to": "three Si", "atoms": 48, "mean_eV": -0.46, "range_eV": [-1.29, 0.18]}, {"layer": "amorphous Si₃N₄", "bonded_to": "four Si", "atoms": 1, "mean_eV": -0.42}], "median minutes for one hole on 32 CPUs, with each functional starting from the last one's orbitals": {"PBEsol": 4.5, "r²SCAN": 5.1, "HSE06": 38.9}, "run_times": ["single points of the ground state in VASP, in PBEsol, then r²SCAN, then HSE06 (292 atoms): 3,664 s on 32 vCPUs (AMD EPYC).", "single points with a core hole in VASP, in PBEsol, then r²SCAN, then HSE06, 17 runs (292 atoms): 2,285 to 4,036 s each on 32 vCPUs (AMD EPYC, Intel Xeon)."]}